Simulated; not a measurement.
{"formula": "Ti8FeAu3", "space_group": "P4/mmm", "property": "relaxed structure and formation energy", "method": {"name": "r²SCAN", "program": "our DFT code", "known_error": "On alloys and other crystals with few anions or none in our tests, it missed measured formation enthalpies by 0.05 eV per atom and volumes by 1.5% on average. Its competing phases and elements may have used any of our builds. Put on one zero, their energies agreed within 0.13 meV per atom in nine of ten, but about one magnetic run in fifty ended in another state."}, "notes": ["The values with spin–orbit coupling rest on a further run, with no atom moved. All the others leave it out. In our tests on six compounds, our DFT code and VASP differed by 0.01 eV per atom on average in the coupling's effect on the formation energy.", "The hull is built from a list of measured and predicted phases of these elements, in the same method. Most of those were relaxed by a learned potential and then loosely by DFT, which in a few left the potential's cell as it was.", "In our tests the cohesive energies of 22 transition metals missed by 0.4 eV per atom on average, and a compound carries its elements' errors in proportion.", "The states at the Fermi level are averaged over about 0.1 eV.", "A label such as Ti1 counts that element's sites, in the structure's order.", "The formation energy is relative to ω-Ti (lower in r²SCAN than its usual form), ferromagnetic bcc Fe and fcc Au.", "Our list of phases has no other structure of this formula, so none was compared.", "r²SCAN puts the magnetic metals Cr, Fe and Co too low in energy beside many of their compounds, so one that has been made can seem unstable, most of all where that element is among its competing phases. In our tests, the formation energies of CoSb, Co₂P, Zr₂Co, HfCo₂, FeGe, FeSi and Cr₃Si lay about 0.1 to 0.2 eV per atom above measured ones, but those of Pt's alloys with Cr or Fe (CrPt₃, FePt, FePt₃ and Fe₃Pt) lay about as far below."], "structure": {"cell": {"a": 2.983, "c": 21.893}, "sites": [["Ti", "2g", 0, 0, 0.1521], ["Ti", "2g", 0, 0, 0.3273], ["Ti", "2h", 0.5, 0.5, 0.0667], ["Ti", "2h", 0.5, 0.5, 0.4124], ["Fe", "1a", 0, 0, 0], ["Au", "1b", 0, 0, 0.5], ["Au", "2h", 0.5, 0.5, 0.2402]], "relaxed_in": "r²SCAN", "before_relaxation": {"source": "a guess, made by putting other elements into a structure that a learned potential had relaxed, and scaling its cell", "space_group": "P4/mmm", "cell": {"a": 3.023, "c": 21.425}, "sites": [["Ti", "2g", 0, 0, 0.1609], ["Ti", "2g", 0, 0, 0.3272], ["Ti", "2h", 0.5, 0.5, 0.0709], ["Ti", "2h", 0.5, 0.5, 0.4171], ["Fe", "1a", 0, 0, 0], ["Au", "1b", 0, 0, 0.5], ["Au", "2h", 0.5, 0.5, 0.244]]}}, "values": {"formation_energy_eV_per_atom": -0.302, "energy_above_hull_meV_per_atom": 75, "cohesive_energy_eV_per_atom": 4.67, "band_gap_eV": 0.0, "states_at_fermi_level_per_eV_per_atom": 0.47, "unenhanced_sommerfeld_coefficient_mJ_per_K2_per_mol_of_atoms": 1.11, "density_g_per_cm3": 8.78, "volume_Å3_per_atom": 16.23, "magnetic_order": "none", "formation_energy_with_spin_orbit_eV_per_atom": -0.318, "band_gap_with_spin_orbit_eV": 0.0, "states_at_fermi_level_with_spin_orbit_per_eV_per_atom": 0.49, "dimensions_of_bonding": 3, "is_polar": false, "nearest_neighbours_Å": {"Ti–Fe": 2.57, "Ti–Ti": 2.81, "Ti–Au": 2.84}, "neighbours": {"Ti1, Ti2 and Ti4": "8 Ti at 2.81 to 2.98 Å and 4 Au at 2.84 to 2.86 Å", "Ti3": "4 Fe at 2.57 Å and 9 Ti (4 at 2.82, 1 at 2.92 and 4 at 2.98 Å)", "Fe": "8 Ti at 2.57 Å and 4 Fe at 2.98 Å", "Au1 and Au2": "8 Ti at 2.84 to 2.86 Å and 4 Au at 2.98 Å [cuboctahedron]"}, "lowest_mixture_of_other_formulas": [{"formula": "Ti3Au", "space_group": "Pm-3n", "share_of_atoms": 0.75, "formation_energy_eV_per_atom": -0.387, "structure_is_from": "the Materials Project"}, {"formula": "TiAu", "space_group": "Pmma", "share_of_atoms": 0.125, "formation_energy_eV_per_atom": -0.478, "structure_is_from": "the Materials Project"}, {"formula": "TiFe2", "space_group": "Fd-3m", "share_of_atoms": 0.125, "formation_energy_eV_per_atom": -0.218, "structure_is_by_analogy": true}], "energy_above_that_mixture_meV_per_atom": 75}, "notes_on_the_results": {"notes": ["DFT reaches this structure both by itself and after a learned potential has taken the relaxation's first steps. No distortion of lower symmetry was looked for, except any that an order of spins or orbitals brings, so the crystal may be unstable against one.", "The TiFe₂ in the mixture lies 7 meV per atom below a measured form, which is in space group P6_3/mmc (COD 1539904).", "No lower state came from starting with parallel or opposed spins."]}, "run_times": {"relaxation_and_ground_state": ["The learned potential PET-OMat, first guess at the structure, which DFT may not use (12 atoms): 8 s on 4 vCPUs (AMD EPYC).", "Our DFT code, r²SCAN single point, 8 runs (12 atoms): from 11 s (196 k-points, light settings) to 33 s (162 k-points, spin-polarised, light settings) on 4 vCPUs, summing to 3.0 min.", "Our DFT code, r²SCAN single point, 7 runs (24 atoms, spin-polarised, light settings): from 15 s (81 k-points) to 29 s (98 k-points) on 16 vCPUs, summing to 2.7 min.", "Our DFT code, r²SCAN relaxation, 9 runs: from 8 s (12 atoms, 196 k-points, 5 steps) to 2.3 min (24 atoms, 84 k-points, spin-polarised, 7 steps) on 16 vCPUs, summing to 9.6 min.", "Our DFT code, r²SCAN single point, 4 runs (12 atoms, spin-polarised): from 48 s (64 k-points) to 61 s (256 k-points, light settings) on 4 vCPUs, summing to 3.7 min.", "Our DFT code, r²SCAN single point with band energies (12 atoms, 242 k-points, bands at 126 k-points): 13 s on 16 vCPUs (AMD EPYC).", "Our DFT code, r²SCAN single point with density of states (12 atoms, 98 k-points, 784-point k-mesh for the density of states): 25 s on 4 vCPUs (AMD EPYC).", "Our DFT code, r²SCAN+SOC single point with density of states (12 atoms, 98 k-points, 784-point k-mesh for the density of states): 26 s on 16 vCPUs (Intel Xeon).", "Together these used 3.9 vCPU-hours."]}}